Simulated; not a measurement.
{"formula": "CuS2O5", "space_group": "C2/c", "property": "magnetic ordering temperature, exchange couplings and magnons", "method": {"name": "r²SCAN+rVV10 fit to collinear orders' energies, with a classical Monte Carlo", "program": "The DFT code and UppASD 6.0.2", "known_error": "Our tests had too few crystals with such spins to give its error."}, "notes": ["The couplings are from the energies of collinear orders, with the relaxed crystal held. 16 runs were made, in cells of up to 32 atoms. The k-meshes have 24 to 50 points.", "The magnons are from linear spin-wave theory without anisotropy.", "This fit gave KCuF₃ five times its measured temperature, so with spins on Cu its temperatures may be far too high.", "The Curie–Weiss temperature is much rougher than an ordering temperature, and can have the wrong sign where couplings compete.", "A coupling's neighbours are the number of such pairs that an atom of its first site has, on average.", "With the same couplings, quantum spins S would have mean-field and Curie–Weiss temperatures (S + 1)/S times as large as these classical ones.", "The remaining notes are on the crystal's structure and ground state.", "r²SCAN binds monovalent Cu in oxides too weakly against divalent Cu and the metal, by about 0.1 eV for each Cu atom in our test against measurement. So it makes Cu₂O unstable against CuO and Cu, though the real one is stable.", "Without a U, the gap in r²SCAN+rVV10 of a compound with moments on an open d shell can be several times too narrow.", "r²SCAN+rVV10 can choose the wrong magnetic order, or give one to a crystal that really has none."], "caution": "Some of these results are doubtful; see the notes after them.", "structure": {"cell": {"a": 12.43, "b": 4.637, "c": 8.043, "beta": 111.8}, "sites": [["Cu", "4a", 0, 0, 0], ["S", "8f", 0.1296, 0.4165, 0.3261], ["O", "4e", 0, 0.5991, 0.25], ["O", "8f", 0.1211, 0.2383, 0.4763], ["O", "8f", 0.1217, 0.2245, 0.1729]], "relaxed_in": "r²SCAN+rVV10", "starting_structure": "a calculated one from the Open Quantum Materials Database"}, "values": {"neel_temperature_K": 31, "mean_field_temperature_K": 178, "curie_weiss_temperature_K": -191, "model_keeps_the_order": true, "magnon_bandwidth_meV": 89, "fastest_magnon_speed_km_per_s": 54, "slowest_magnon_speed_km_per_s": 6.1, "mean_spins_with_what_they_induce_μB": {"Cu": 1.0}, "chief_couplings": [{"pair": "Cu–Cu", "distance_Å": 4.02, "neighbours": 2, "spins": "opposed", "J_meV": -23.4}, {"pair": "Cu–Cu", "distance_Å": 6.14, "neighbours": 4, "spins": "opposed", "J_meV": -0.06}, {"pair": "Cu–Cu", "distance_Å": 6.63, "neighbours": 2, "spins": "opposed", "J_meV": -0.28}, {"pair": "Cu–Cu", "distance_Å": 8.04, "neighbours": 2, "spins": "parallel", "J_meV": -0.8}]}, "ground_state": {"method": "r²SCAN+rVV10", "program": "dft", "energy_above_hull_meV_per_atom": 101, "magnetic_order": "antiferromagnetic"}, "notes_on_the_results": {"notes": ["They are fitted to E = −Σ J e·e over pairs of unit vectors, so a positive J favours parallel spins. There are 7 couplings, out to 8.0 Å, which take in those of longer bonds. Of the couplings, 3 are too small to tell from none, and taken as none. The fit misses the energies by 0.08 meV per spin, where those energies span 48 meV per spin.", "All of one atom's couplings add up to: Cu +46.0 meV. In such a sum each counts as positive where it favours this order. In the model, parallel spins lie 48 meV per spin above this order, with the structure held.", "In the model this order is stable against every small turn, so no spiral, canting or other order lies lower.", "In one direction its order has next to no stiffness, since its layers or chains are hardly coupled or since couplings cancel, and a lone layer or chain of such spins never quite orders. So the Monte Carlo's figure is only an estimate: the temperature at which the order spreads across the finite sample that was simulated, or across one of its layers. Whether and where the real crystal orders would depend on its anisotropy and on quantum fluctuations, which are left out."]}, "run_times": {"this_property": ["r²SCAN+rVV10 single point, 15 runs (spin-polarised): from 8 s (32 atoms, 24 k-points) to 22 s (32 atoms, 36 k-points) on 16 vCPUs (AMD EPYC), summing to 3.3 min.", "r²SCAN+rVV10 single point (16 atoms, 50 k-points, spin-polarised): 14 s on 4 vCPUs (AMD EPYC).", "UppASD, classical Heisenberg Monte Carlo temperature scan with the model's ground state and spin waves (4 spins and 20 couplings per cell, supercells of some thousands of spins): 20 s on 16 vCPUs (AMD EPYC).", "Together these used 59 vCPU-minutes."]}}